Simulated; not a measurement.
{"formula": "AgCoF3", "space_group": "P-1", "property": "magnetic ground state among collinear orders", "method": {"name": "r²SCAN+U (U = 2.3 eV on Co)", "program": "dft", "known_error": "On oxides and halides with a U in our tests, it told rightly whether a magnet has a net moment or is an antiferromagnet in 158 of 184, missed measured ordered moments by 0.3 μB on average, and gave an order to 10 of 11 that really have none. Its competing phases and elements may have used any of our builds. Put on one zero, their energies agreed within 0.13 meV per atom in nine of ten, but about one magnetic run in fifty ended in another state."}, "notes": ["The moments are spins alone, and a site's is that within a sphere whose radius is about 0.4 of its atom's shortest bond.", "A label such as F2 counts that element's sites, in the structure's order.", "The crystal's structure is within 0.1 Å of space group R-3.", "In our tests on five chlorides and bromides, the gap in r²SCAN with a U was up to 1.5 eV too narrow. We have tested no fluoride, whose gap may be several eV too narrow.", "With a U, an order of the d orbitals can distort a crystal far more than it really does."], "caution": "Some of these results are doubtful; see the notes after them.", "structure": {"cell": {"a": 5.379, "b": 5.397, "c": 6.305, "alpha": 65.3, "beta": 65.14, "gamma": 60.15}, "sites": [["Ag", "2i", 0.1412, 0.1459, 0.0667], ["Co", "2i", 0.338, 0.337, 0.4862], ["F", "2i", 0.0608, 0.6977, 0.2939], ["F", "2i", 0.3084, 0.5432, 0.7109], ["F", "2i", 0.4595, 0.0609, 0.2875]], "relaxed_in": "r²SCAN+U (U = 2.3 eV on Co)", "starting_structure": "a calculated one from the Alexandria database"}, "values": {"magnetic_order": "ferromagnetic", "kind_of_order_is_decided_in_this_method": false, "net_moment_μB_per_formula_unit": 3.0, "magnetisation_T": 0.5, "site_moments_μB": {"Co": 2.63, "F2": 0.06, "F1": 0.06, "F3": 0.06}, "list_of_orders": [{"order": "spins opposed in none of the Co–Co pairs at 3.12 Å, all at 5.36 Å and all at 6.30 Å", "energy_meV_per_magnetic_atom": -0.2}, {"order": "parallel spins", "energy_meV_per_magnetic_atom": 0}, {"order": "spins opposed in 1/3 of the Co–Co pairs at 3.12 Å, all at 5.36 Å and all at 6.30 Å", "energy_meV_per_magnetic_atom": 0.1}, {"order": "spins opposed in 1/3 of the Co–Co pairs at 3.12 Å, none at 5.36 Å and none at 6.30 Å", "energy_meV_per_magnetic_atom": 0.1}, {"order": "spins opposed in all of the Co–Co pairs at 3.12 Å, none at 5.36 Å and all at 6.30 Å", "energy_meV_per_magnetic_atom": 2.0}]}, "ground_state": {"method": "r²SCAN+U", "program": "dft", "energy_above_hull_meV_per_atom": 40}, "notes_on_the_results": {"notes": ["By their coarse meshes of k-points, the list's energies can be several meV off.", "The crystal's relaxation began in space group R-3 with 10 atoms in the primitive cell, and didn't keep that symmetry.", "The crystal lies 40 meV per atom above another structure of this formula, one from our own calculations in space group C2/c.", "The magnetic order is undecided, since the lowest states are too close to rank with confidence. One of them has opposed spins and no net moment, and the values are for another.", "No state is clearly lower than this one, of those found from 18 collinear starts. The list's distances and energies, per Co, are from rougher runs with fewer k-points, on the structure relaxed from parallel spins. With the full k-points, and relaxed only where that promised a gain, the best other state lies 0.2 meV per Co lower. That is so slight that parallel spins are shown by convention. The gap depends on the order: in r²SCAN+U and on the same k-points, another state, with opposed spins and no net moment, has a gap that is 0.12 eV wider. The list leaves out further states, from +0.5 up.", "The electrons with a U may settle in several states, and this is the lowest that a search found in this cell. The orbitals with a U have less symmetry than the starting structure, and the atoms were free to follow. A run that starts from free atoms' orbitals, with high parallel spins, ends instead in a metal. That lies 189 meV per atom above the lowest state that a search of the orbitals finds, with both on a starting guess that a learned potential had relaxed and DFT hadn't."]}}